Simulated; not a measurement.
{"formula": "InAlP2", "space_group": "P-4m2", "property": "a dopant's or impurity's charge states, levels and formation energy", "of": {"defect": "interstitial H"}, "series": ["Guests between the atoms in InAlP2 (P-4m2)", "H between the atoms in different crystals"], "results": {"r²SCAN": {"method": {"name": "r²SCAN supercell at one k-point, searched from several starting structures in PBEsol, corrected for its size, and set against HSE06's band edges, with the energies of the states that are stable or nearly so from a larger supercell of 96 atoms", "program": "VASP 6.6.1 for the supercells and the alignment of the band edges, and our DFT code for the host's permittivities, gap in HSE06 and competing phases, with our own scripts for the search, the relaxations and the size correction", "known_error": "As it's run here, 10 levels of interstitial hydrogen were 0.07 eV from measured ones on average, or 25% of their mean depth, and mostly too deep. The tests of the method as it's run here weren't blind: the calculation, and our rules for which values count, were refined after results on those cases had been seen, though nothing was fitted to them. With earlier builds and no larger supercell, a blind test passed our mark on hydrogen in eight semiconductors, whose depths were 0.07 eV from measured ones on average (17% of the mean depth). Formation energies were checked only for 8 interstitial 3d metals in Si, and were 0.43 eV (16%) from measured ones on average, and mostly too low.", "formation_energies": "They are VASP's, all raised by 0.02 eV, which is our DFT code's difference from it on single points at a charge of +1, each with its own elements. That is because VASP's PAW files here are lighter."}, "values": {"host_band_gap_in_HSE06_eV": 2.27, "stable_charges": [1, -1], "transition_levels": [{"charges": "+1/-1", "above_valence_band_eV": 1.25, "below_conduction_band_eV": 1.01}], "formation_energy_with_fermi_level_at_valence_band_top_eV": {"+1": 0.85, "-1": 3.36}, "formation_energy_with_fermi_level_in_mid_gap_eV": 1.98, "growth_for_these_energies": {"favours_the_defect": "most", "chemical_potentials_from_elements_at_0_K_eV": {"H": -0.71}, "in_equilibrium_with": ["H₂ gas at 1000 K and 1 bar"]}}, "bader_charges": {"method": "Bader's partition of r²SCAN's density in our DFT code, on VASP's structures and spins, in units of e. They are usually much smaller than formal charges.", "by_the_cell's_charge": {"+1": {"guest": -0.57, "nearest_neighbours": [{"element": "P", "count": 1, "mean_charge": -0.69, "in_the_perfect_crystal": -1.59}]}, "−1": {"guest": -0.78, "nearest_neighbours": [{"element": "Al", "count": 2, "mean_charge": 2.22, "in_the_perfect_crystal": 2.2}]}}}, "second_code": {"method": "Our DFT code repeated the stable states in r²SCAN as single points on VASP's structures and spins, with its own PAW files and its own energies of the elements. It then searched each for a lower electronic state, with the spin free and the atoms held. The structures, the band edges, any change in a larger supercell and any hydrogen-like estimate are taken from the first calculation, so those aren't checked.", "levels_above_valence_band": {"(+1/−1)": {"VASP_eV": 1.25, "dft_eV": 1.25, "difference_as_percent_of_the_gap": -0.4}}, "formation_energy_from_the_elements_in_mid_gap": {"VASP_eV": 1.25, "dft_eV": 1.27, "difference_as_percent": 1.8}, "search_by_charge": {"+1": "It found no state more than 0.05 eV lower.", "−1": "It found no state more than 0.05 eV lower."}}, "g0w0": {"method": "Our DFT code ran G₀W₀ from r²SCAN, without spin–orbit coupling, on the host's own cell, with a k-mesh of 4×4×3, and on the defect's closed shells, with the supercell's 48 sites and one k-point. A closed shell's quasiparticle gives the level with the atoms held, and our own code corrects that for the cell's size, taking its charge as a point. VASP's energy of the relaxation that follows is added where an electron leaves, and subtracted where one arrives. A level that takes several electrons at once is the mean of its steps. These levels weren't converged in the cell's size or checked against measurements, and a d or f level can depend strongly on the functional from which G₀W₀ starts.", "host's_gap_eV": 2.49, "levels": {"(+1/−1)": {"r²SCAN's_level_as_percent_of_HSE06's_gap": 55, "G₀W₀'s_level_above_its_valence_band_eV": 1.3, "as_percent_of_its_gap": 52, "steps": [{"from_charge": 1, "to_charge": 0, "G₀W₀'s_level_with_the_atoms_held_eV": 2.26, "r²SCAN's_relaxation_energy_eV": 0.24, "change_in_a_larger_supercell_eV": -0.01}, {"from_charge": -1, "to_charge": 0, "G₀W₀'s_level_with_the_atoms_held_eV": 0.05, "r²SCAN's_relaxation_energy_eV": 0.53, "change_in_a_larger_supercell_eV": 0.02}]}}}}, "HSE06": {"method": {"name": "HSE06 supercell at one k-point, with the atoms relaxed from where r²SCAN left them after a search in PBEsol, and corrected for its size, with r²SCAN's changes of energy in a larger supercell of 96 atoms", "program": "Our DFT code, after the semilocal runs in VASP 6.6.1, with our own scripts for the search, the relaxations and the size correction", "known_error": "As it's run here, 10 levels of interstitial hydrogen were 0.06 eV from measured ones on average, or 23% of their mean depth. The tests of the method as it's run here weren't blind: the calculation, and our rules for which values count, were refined after results on those cases had been seen, though nothing was fitted to them. With an earlier build of VASP, no larger supercell and the atoms held, a blind test passed our mark on hydrogen in eight semiconductors, whose depths were 0.09 eV from measured ones on average (20% of the mean depth)."}, "values": {"host_band_gap_eV": 2.27, "stable_charges": [1, -1], "transition_levels": [{"charges": "+1/-1", "above_valence_band_eV": 1.26, "below_conduction_band_eV": 1.01}]}}, "DD-RSH-CAM": {"method": {"name": "DD-RSH-CAM supercell at one k-point, with the atoms relaxed from where r²SCAN left them after a search in PBEsol, and corrected for its size, with r²SCAN's changes of energy in a larger supercell of 96 atoms", "program": "Our DFT code, after the semilocal runs in VASP 6.6.1, with our own scripts for the search, the relaxations and the size correction", "known_error": "As it's run here, 10 levels of interstitial hydrogen were 0.18 eV from measured ones on average, or 67% of their mean depth, and mostly too deep. We count that as a miss. The tests of the method as it's run here weren't blind: the calculation, and our rules for which values count, were refined after results on those cases had been seen, though nothing was fitted to them. With an earlier build of VASP, no larger supercell and the atoms held, a blind test passed our mark on hydrogen in eight semiconductors, whose depths were 0.13 eV from measured ones on average (29% of the mean depth)."}, "values": {"host_band_gap_eV": 2.37, "stable_charges": [1, -1], "transition_levels": [{"charges": "+1/-1", "above_valence_band_eV": 1.33, "below_conduction_band_eV": 1.04}]}}}, "agreement": "The functionals r²SCAN, HSE06 and DD-RSH-CAM agree that this defect can turn positive (a donor level) or negative (an acceptor level), and that it is stable at a charge of +1 and −1. A level counts here however deep it is, and needn't dope the crystal. The one level that can be compared is (+1/−1): r²SCAN, HSE06 and DD-RSH-CAM put it 55%, 56% and 56% of the way up their gaps, and differ by 1% of the gap. These results aren't independent: the hybrids start from r²SCAN's structures and spins, or from each other's, and try no other charge, and r²SCAN takes HSE06's band edges.", "formation_energy_from_the_elements_in_mid_gap": {"about": "The guest comes from its element at 0 K, and any atom that it replaces returns to its own, so no compound limits their chemical potentials. The Fermi level is in the middle of HSE06's gap, and each method has its own lowest charge there. The elements have r²SCAN's structures and magnetic orders in each method, but for weak moments and moves worth under 0.05 eV, and any change that r²SCAN found in a larger supercell is added in each. Unless it's noted otherwise, the r²SCAN and rev-vdW-DF2 values are VASP's, shifted by our DFT code's difference from it on single points in r²SCAN. The HSE06 value comes from the same code and supercells as its levels, with no dispersion forces. The rev-vdW-DF2 value comes from single points in VASP on r²SCAN's structures and spins, at each charge within 0.5 eV of the lowest in r²SCAN. HSE06's and rev-vdW-DF2's formation energies haven't been checked against measurements.", "r²SCAN": {"program": "VASP, shifted towards our DFT code", "charge": 1, "energy_eV": 1.27}, "HSE06": {"program": "our DFT code", "charge": 1, "energy_eV": 1.26, "by_charge_with_fermi_level_at_valence_band_top_eV": {"+1": 0.13, "−1": 2.65}}, "rev-vdW-DF2": {"program": "VASP, shifted towards our DFT code", "charge": 1, "energy_eV": 1.32}, "agreement": {"on_the_sign": "they agree", "spread_eV": 0.06, "spread_as_percent_of_the_mean_size": 5}}, "explaining_quantities": {"about": "These are for the first supercell, and the charges that came out stable, except those whose energy is only an estimate. Each functional relaxes from the last one's structure, and stops once it's predicted to gain under 8 meV more (16 in r²SCAN, after its first step), so distances may be a few hundredths of an Å off its own minimum, or still the last one's. One k-point can split bonds that should be equal, by as much as 6% for a soft centre in a narrow gap, and so a splitting of that size doesn't show a real distortion. A guest's move off its site may be false too. Orbitals are Kohn–Sham ones at the supercell's one k-point, which misses the band edges, and count from that functional's own valence-band top with no correction for the cell's charge, so they aren't transition levels. The nearest atoms needn't all be bonded.", "host_band_edges_on_r²SCAN's_structure_with_the_mean_potentials_aligned": {"r²SCAN": {"valence_band_top_eV": 0.0, "conduction_band_bottom_eV": 1.92}, "HSE06": {"valence_band_top_eV": -0.27, "conduction_band_bottom_eV": 2.0}}, "host_static_permittivity_in_r²SCAN_principal_values": [10.9, 10.9, 11.0], "r²SCAN": {"moments_and_shares": "within VASP's atomic spheres", "by_charge": {"+1": {"nearest_atoms_Å": {"P": [1.4, 2.87], "In": [2.12], "Al": [2.9]}, "largest_move_of_a_host_atom_Å": 0.58, "the_cell's_moment_μB": 0, "highest_filled_orbital": {"eV": -0.44, "percent_on_the_guest": 0}, "lowest_empty_orbital": {"eV": 1.95, "percent_on_the_guest": 1}}, "-1": {"nearest_atoms_Å": {"Al": [1.83, 1.96], "P": [2.62], "In": [2.66]}, "largest_move_of_a_host_atom_Å": 0.46, "the_cell's_moment_μB": 0, "highest_filled_orbital": {"eV": -0.25, "percent_on_the_guest": 7}, "lowest_empty_orbital": {"eV": 2.26, "percent_on_the_guest": 1}}}}, "HSE06": {"moments_and_shares": "Hirshfeld's and Voronoi's, in our DFT code", "by_charge": {"+1": {"nearest_atoms_Å": {"P": [1.44, 2.86], "In": [2.12], "Al": [2.91]}, "largest_move_of_a_host_atom_Å": 0.59, "the_cell's_moment_μB": 0, "highest_filled_orbital": {"eV": -0.47, "percent_on_the_guest": 0}, "lowest_empty_orbital": {"eV": 2.35, "percent_on_the_guest": 5}}, "-1": {"nearest_atoms_Å": {"Al": [1.85, 1.95], "In": [2.64, 2.65]}, "largest_move_of_a_host_atom_Å": 0.47, "the_cell's_moment_μB": 0, "highest_filled_orbital": {"eV": -0.29, "percent_on_the_guest": 1}, "lowest_empty_orbital": {"eV": 2.65, "percent_on_the_guest": 1}}}}, "DD-RSH-CAM": {"moments_and_shares": "Hirshfeld's and Voronoi's, in our DFT code", "by_charge": {"+1": {"nearest_atoms_Å": {"P": [1.43, 2.85], "In": [2.12], "Al": [2.91]}, "largest_move_of_a_host_atom_Å": 0.59, "the_cell's_moment_μB": 0, "highest_filled_orbital": {"eV": -0.47, "percent_on_the_guest": 0}, "lowest_empty_orbital": {"eV": 2.48, "percent_on_the_guest": 4}}, "-1": {"nearest_atoms_Å": {"Al": [1.84, 1.95], "In": [2.63, 2.64]}, "largest_move_of_a_host_atom_Å": 0.47, "the_cell's_moment_μB": 0, "highest_filled_orbital": {"eV": -0.29, "percent_on_the_guest": 1}, "lowest_empty_orbital": {"eV": 2.77, "percent_on_the_guest": 1}}}}}, "structure": {"host": {"relaxed_in": "r²SCAN", "relaxed_by": "our DFT code", "cell": {"a": 4.016, "c": 5.694}, "sites": [["In", "1a", 0, 0, 0], ["Al", "1c", 0.5, 0.5, 0.5], ["P", "2g", 0, 0.5, 0.2724]], "starting_structure": "a calculated one, made by putting other elements into a structure from the Materials Project or the Crystallography Open Database and relaxing it with the learned potential PET-OMat"}, "defect_in_r²SCAN": {"supercell_vectors_Å": [[-4.016, -8.033, -5.694], [4.016, -8.033, 5.694], [-8.033, 4.016, 5.694]], "the_16_nearest_atoms_from_the_guest_by_charge_Å": {"+1": [["P", -0.02, -1.33, 0.43], ["In", -0.03, 1.26, -1.7], ["P", -0.02, 2.86, 0.23], ["Al", 2.07, -1.22, 1.63], ["Al", -2.11, -1.22, 1.63], ["In", -0.03, -3.16, -1.4], ["P", 1.99, 0.83, 2.82], ["P", -2.03, 0.82, 2.83], ["P", 2.06, 0.83, -2.93], ["P", -2.11, 0.83, -2.94], ["Al", 2.01, 2.82, 1.51], ["Al", -2.05, 2.82, 1.53], ["P", 4.0, -1.18, 0.25], ["P", -4.04, -1.19, 0.24], ["In", 4.02, 0.83, -1.29], ["In", -4.06, 0.82, -1.29]], "-1": [["Al", 0.0, 1.59, 0.9], ["Al", 0.0, -1.71, 0.96], ["P", 0.0, -0.03, 2.62], ["In", 2.04, -0.03, -1.72], ["In", -2.03, -0.02, -1.74], ["P", 2.09, 1.98, -0.19], ["P", -2.08, 2.01, -0.23], ["P", -2.06, -2.04, -0.22], ["P", 2.08, -2.03, -0.17], ["P", 0.01, -0.03, -3.27], ["P", 0.01, 3.86, 2.3], ["In", -2.04, -0.01, 4.05], ["P", 0.01, -3.9, 2.31], ["In", 2.05, 0.0, 4.05], ["Al", -4.02, 2.0, 1.11], ["Al", -4.02, -2.03, 1.11]]}}}, "notes": {"on all the methods": ["Charges from +1 to −1 were calculated, in a supercell of 48 atoms whose images lie 10.6 Å apart. There, at one mean-value k-point, away from Γ, VASP relaxed 69 defect structures with PBEsol, and then, with r²SCAN, the best at each charge that the defect held. A relaxation stops, often at its first step in the second functional, once it is predicted to gain under 4 meV more in the first or 8 meV in the second (16 after its first step), and that gain is counted. One that runs out of steps may have up to 50 meV left. The size correction (after Kumagai and Oba) uses a static permittivity of 10.9 to 11.0 by axis. Of the structures in PBEsol, 48 began from random places, at charges of +1 and −1. An earlier best structure at each such charge was also relaxed further in PBEsol, towards a tolerance of 0.2 meV. Where PBEsol left other forms near the best there, the lowest few were relaxed in r²SCAN too. Last, four in PBEsol began from the best structure of a nearby charge. That stage found no clearly lower state that is counted.", "Only its likeliest places and some random ones were calculated, so a lower one may have been missed.", "Only the nearest neighbours are listed, so longer bonds may be left out.", "Every value leaves out spin–orbit coupling, which in r²SCAN narrows the host's gap by 0.05 eV (3%).", "The host was relaxed with its symmetry kept. On a coarser k-mesh that both codes took, VASP's gap with the supercell's PAW files differs from our DFT code's in HSE06 by +0.003 eV (+0.1%), and in DD-RSH-CAM by +0.011 eV (+0.5%).", "DD-RSH-CAM's share of exact exchange comes from the electronic permittivity in r²SCAN, and wasn't made self-consistent. Fitted to the screening in the random-phase approximation on r²SCAN's bands, its inverse range is 1.22 Å⁻¹.", "The search can still miss a lower structure. In 91 settled defects of a random sample, twelve further random starting structures at each charge that they held lowered the least energy at some Fermi level by over 0.1 eV in 11, in r²SCAN's first supercell. The median of those falls was 0.4 eV (17% of the gap), and the largest 1.9 eV. Counting unstable charges too, 27 of 424 states fell by over 0.1 eV. This record's search had one more round than was tested there, and how often that still misses a structure wasn't measured.", "To scale any error here, 0.1 eV is 4.4% of this crystal's gap in HSE06. The tests and other runs of ours that the methods' notes cite mostly used earlier builds of the programs."], "on r²SCAN": ["Aligned by the mean electrostatic potential, HSE06's valence-band top lies 0.27 eV below r²SCAN's, and its conduction-band bottom 0.08 eV above r²SCAN's, whose gap is 1.92 eV with the supercell's settings. Unless it is said below, a deep level stays put while those edges move, so its depth changes by that edge's shift.", "With r²SCAN, VASP also relaxed the states that are stable or nearly so in a larger supercell, of 96 atoms whose images lie 13.9 Å apart, and corrected them likewise. That changed their energies by +0.01 eV at +1, −0.01 eV at 0 and +0.01 eV at −1. The results include those changes, while the structures are the first cell's. Any other charge takes the change of the nearest one that was repeated. Counting from the valence-band top, the first cell alone gave (+1/−1) at 1.25 eV.", "The level (+1/−1) takes more than one electron at once (negative U), and there the charge 0 lies 0.54 eV higher with its electron self-trapped (and its self-interaction taken out).", "At a charge of +1, it has 1 P at 1.40 Å. At a charge of −1, it has 2 Al at 1.83 to 1.96 Å.", "These further numbers aren't settled. The distortion that traps the electron costs 0.44 eV, so that its light would peak at 1.36 eV.", "With the Fermi level at the valence-band top, the formation energy is 2.64 eV at a charge of 0. By these runs that charge is never stable.", "H₂ is taken as no richer than at 1000 K and 1 bar, and all else is at 0 K.", "The chemical potentials rest on energies at 0 K in r²SCAN, by our DFT code, of the elements, the host and any competing phases, each relaxed within its symmetry and searched for lower magnetic states in small cells. Those phases were picked from lists of known and predicted crystals by earlier calculations and learned potentials' estimates, so one may have been missed. Unmeasured cells that seem to be only the host with a little of the guest weren't counted."], "on HSE06": ["Our DFT code then relaxed the perfect cell and four of the defect's structures in HSE06, on the same lattice. The perfect cell's atoms hardly moved. The valence-band top and the gap of 2.27 eV are HSE06's by our DFT code for the crystal's own cell, whose atoms were relaxed likewise, but on a k-mesh and with its symmetry kept. That hardly changed the gap.", "At each structure's end our DFT code searched for a lower electronic state, with the net spin free. The atoms were held in that search, so it can miss a state that is lower only once they have moved. For the states that count it found none more than 0.03 eV lower.", "With r²SCAN, VASP also relaxed the states that are stable or nearly so in a larger supercell, of 96 atoms whose images lie 13.9 Å apart, and corrected them likewise. That changed their energies by +0.01 eV at +1, −0.01 eV at 0 and +0.01 eV at −1. HSE06 wasn't run in that cell, and its energies at those charges are given the same changes. Any other charge takes the change of the nearest one that was repeated.", "As the Fermi level rises through the gap, the defect's charge goes from +1 to −1. (+1/−1) lies 1.26 eV above the valence-band top and 1.01 eV below the conduction-band bottom. It takes more than one electron at once (negative U), and there the charge 0 lies 0.62 eV higher.", "Counting from the valence-band top, the study from r²SCAN's energies, in the same gap, has (+1/−1) at 1.25 eV.", "At a charge of +1, it has 1 P at 1.44 Å. At a charge of −1, it has 2 Al at 1.85 to 1.95 Å.", "The defect's own relaxation in HSE06 gained 0.01 eV at +1, 0.01 eV at 0 and 0.01 eV at −1.", "From H₂ gas at 1000 K and 1 bar, whatever else that would form, H⁺ costs 0.84 eV with the Fermi level at the valence-band top."], "on DD-RSH-CAM": ["Our DFT code then relaxed the perfect cell and four of the defect's structures in DD-RSH-CAM, on the same lattice. The perfect cell's atoms moved by up to 0.01 Å, which gained 0.00 eV, and the defect's structures were given the same moves beforehand. The valence-band top and the gap of 2.38 eV are DD-RSH-CAM's by our DFT code for the crystal's own cell, whose atoms were relaxed likewise, but on a k-mesh and with its symmetry kept. That hardly changed the gap. DD-RSH-CAM's share of exact exchange falls from 100% at short range to 12% at long range, which is the inverse of the crystal's electronic permittivity, and is half way between at 0.4 Å.", "At each structure's end our DFT code searched for a lower electronic state, with the net spin free. The atoms were held in that search, so it can miss a state that is lower only once they have moved. For the states that count it found none more than 0.03 eV lower.", "With r²SCAN, VASP also relaxed the states that are stable or nearly so in a larger supercell, of 96 atoms whose images lie 13.9 Å apart, and corrected them likewise. That changed their energies by +0.01 eV at +1, −0.01 eV at 0 and +0.01 eV at −1. DD-RSH-CAM wasn't run in that cell, and its energies at those charges are given the same changes. Any other charge takes the change of the nearest one that was repeated.", "As the Fermi level rises through the gap, the defect's charge goes from +1 to −1. (+1/−1) lies 1.33 eV above the valence-band top and 1.04 eV below the conduction-band bottom. It takes more than one electron at once (negative U), and there the charge 0 lies 0.61 eV higher.", "Counting from the valence-band top, the study from r²SCAN's energies, in HSE06's gap of 2.3 eV, has (+1/−1) at 1.25 eV. That puts (+1/−1) 1.01 eV below HSE06's conduction-band bottom.", "At a charge of +1, it has 1 P at 1.43 Å. At a charge of −1, it has 2 Al at 1.84 to 1.95 Å.", "The defect's own relaxation in DD-RSH-CAM gained 0.01 eV at +1, 0.00 eV at 0 and 0.01 eV at −1.", "From H₂ gas at 1000 K and 1 bar, whatever else that would form, H⁺ costs 0.76 eV with the Fermi level at the valence-band top."]}, "run_times": ["HSE06 single point, with a search for lower states, in our DFT code (48 atoms): 206 s on 8 vCPUs (AMD EPYC).", "HSE06 relaxation, with a search for lower states, in our DFT code, 5 runs (48 to 49 atoms): 145 to 533 s each on 8 vCPUs (Intel Xeon).", "HSE06 band edges of the host in our DFT code, 2 runs (4 atoms): 7 s each on 16 vCPUs (AMD EPYC).", "HSE06 relaxation of the host's own cell in our DFT code (4 atoms): 10 s on 8 vCPUs (Intel Xeon).", "DD-RSH-CAM single point, with a search for lower states, in our DFT code (48 atoms): 437 s on 8 vCPUs (Intel Xeon).", "DD-RSH-CAM relaxation, with a search for lower states, in our DFT code, 5 runs (48 to 49 atoms): 140 to 760 s each on 8 vCPUs (AMD EPYC, Intel Xeon).", "DD-RSH-CAM band edges of the host in our DFT code, 2 runs (4 atoms): 8 to 9 s each on 16 vCPUs (AMD EPYC).", "DD-RSH-CAM relaxation of the host's own cell in our DFT code (4 atoms): 28 s on 8 vCPUs (Intel Xeon).", "HSE06 single point of a reference in our DFT code (2 atoms): 5 s on 8 vCPUs (AMD EPYC).", "DD-RSH-CAM single point of a reference in our DFT code (2 atoms): 10 s on 8 vCPUs (AMD EPYC).", "r²SCAN single point, with a search for lower states, in our DFT code, 3 runs (48 to 49 atoms): 45 to 66 s each on 8 vCPUs (AMD EPYC, Intel Xeon).", "r²SCAN single point of a reference in our DFT code (2 atoms): 4 s on 8 vCPUs (AMD EPYC).", "G₀W₀ of the host in our DFT code (4 atoms): 9 s on 16 vCPUs (AMD EPYC).", "G₀W₀ of a doped supercell in our DFT code, 2 runs (49 atoms): 38 to 48 s each on 16 vCPUs (AMD EPYC)."]}